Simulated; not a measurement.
{"molecule": "HfCl4", "what": "How hafnium tetrachloride ionises, takes up an electron and breaks into ions, in the gas", "formula": "Cl4Hf", "about": "Each species is calculated as one molecule in vacuum, in its lowest form found. Molecules are chosen to fill series, and some have never been made.", "series": ["The ions of MCl4, in the gas", "The ions of HfCl3X, in the gas", "The ions of HfX4, in the gas", "The ions of HfCp₄₋ₙClₙ, in the gas", "The ions of HfH₄₋ₙClₙ, in the gas", "The ions of HfMe₄₋ₙClₙ, in the gas", "The ions of Hf(CF3)₄₋ₙClₙ, in the gas", "The ions of Hf(vinyl)₄₋ₙClₙ, in the gas", "The ions of Hf(SiH3)₄₋ₙClₙ, in the gas", "The ions of HfF₄₋ₙClₙ, in the gas", "The ions of HfClₙ, in the gas", "The ions of HfCl₄₋ₙBrₙ, in the gas", "The ions of HfCl₄₋ₙIₙ, in the gas", "The ions of HfCl₄₋ₙ(NCO)ₙ, in the gas", "The ions of HfCl₄₋ₙ(NH2)ₙ, in the gas", "The ions of HfCl₄₋ₙ(NHMe)ₙ, in the gas", "The ions of HfCl₄₋ₙ(NMe2)ₙ, in the gas", "The ions of HfCl₄₋ₙ(NEtMe)ₙ, in the gas", "The ions of HfCl₄₋ₙ(NEt2)ₙ, in the gas", "The ions of HfCl₄₋ₙ(OH)ₙ, in the gas", "The ions of HfCl₄₋ₙ(OMe)ₙ, in the gas", "The ions of HfCl₄₋ₙ(OEt)ₙ, in the gas", "The ions of HfCl₄₋ₙ(OiPr)ₙ, in the gas", "The ions of HfCl₄₋ₙ(OtBu)ₙ, in the gas", "The ions of HfCl₄₋ₙ(SMe)ₙ, in the gas", "Ions by the loss of Cl from MCl4, in the gas", "Ions by the loss of Cl from HfCl3X, in the gas", "Ions by the loss of X from HfCl3X, in the gas", "Ions by the loss of X from HfX4, in the gas", "Ions by the loss of Cl from HfCp₄₋ₙClₙ, in the gas", "Ions by the loss of Cl from HfH₄₋ₙClₙ, in the gas", "Ions by the loss of Cl from HfF₄₋ₙClₙ, in the gas", "Ions by the loss of Cl from HfClₙ, in the gas", "Ions by the loss of Cl from HfCl₄₋ₙBrₙ, in the gas", "Ions by the loss of Cl from HfCl₄₋ₙ(NH2)ₙ, in the gas", "Ions by the loss of Cl from HfCl₄₋ₙ(NMe2)ₙ, in the gas", "Ions by the loss of Cl from HfCl₄₋ₙ(OH)ₙ, in the gas", "Ions by the loss of Cl from HfCl₄₋ₙ(OMe)ₙ, in the gas"], "method": {"program": "PySCF 2.15.1, with density fitting. Our own code converges most of its orbitals, by direct minimisation, moves the atoms, and does some of its sums in a faster order.", "structures": "Relaxed in ωB97X-D3(BJ) and def2-TZVP (def2-SVP on C and H past 12 atoms), with core potentials beyond Kr, and with diffuse s and p functions for an anion. Differences of its forces gave the harmonic vibrations. Hirshfeld's charges and spins rest on spherical, spin-restricted Hartree–Fock atoms in their ground configurations, with fractional fillings.", "search": "A neutral's shapes, conformers and spins were searched with the learned potential OrbMol-v2, and then with DFT. Each ion was relaxed in its likely spins, first in def2-SVP, from the neutral's structure, from forms that the potential proposed and, with up to 8 atoms, from stretched and bent ones. It's the lowest form that any start reached, even if its bonds changed. Other isomers weren't searched for, and may lie lower.", "energies": "Differences of single points on those structures, with all electrons and scalar relativity (X2C), in x2c-TZVPPall with diffuse s, p and d functions (on H, x2c-TZVPall with a diffuse s). Each electronic state is the lowest found in ωB97X-D3(BJ), and the other methods start from it. Open shells are unrestricted, and so is a singlet where that was found to lower it. The main method is ωB97M-V, whose VV10 term is added after convergence, and B2GP-PLYP is a double hybrid. Each species has the spin that is lowest in ωB97M-V, unless all three other functionals put another lower. PBE0, and r²SCAN more so, tend to spread a hole or an extra electron too widely, which makes such ions too stable. An anion counts only if it holds its electron, in ωB97M-V and at its own structure, since the energy of one that doesn't depends on the basis.", "CCSD(T)": "On BHandHLYP's determinant of the same state, in x2c-QZVPPall with diffuse s to f functions (on H, x2c-TZVPPall with diffuse s and p). The empty orbitals are cut to the natural ones with fillings over about 10⁻⁴, and MP2 adds the rest. The valence is correlated, with the outer core of groups 1 to 12 and the filled d shell of groups 13 and 14. It isn't extrapolated to a complete basis.", "shared_terms": "Every method's value includes the same spin–orbit shift, from two-component X2C with Boettger's screening, in a split-valence basis, with 30% exact and 70% non-collinear Slater exchange, whose spin part is scaled where a transition metal's spin would otherwise change. In tests that scaling itself lowered a state by up to 0.14 eV (2% of an ionisation energy), and which states had it isn't recorded. The shift can also miss much of a degenerate level's lowering, which matters most in small radicals of heavy metals. Adiabatic values and thresholds are for 0 K, with the same unscaled zero-point energies. Vertical ones have none. An affinity is positive where the anion lies below the neutral.", "neutrals_whose_search_was_refined_in_PBE0-D3(BJ)_in_dft": ["HfCl4", "HfCl3"]}, "checks_against_measurements": ["On 24 measured vertical ionisation energies of transition metals' compounds (d⁰ and d¹⁰ halides and oxides, metallocenes and two carbonyls), ωB97M-V is off by a mean of 0.22 eV (2.3%), which passes the limit of 5% that was set beforehand, as do its trends. It had no case like this one, so this counts as unchecked.", "On 23 measured adiabatic ionisation energies of transition metals' compounds (small oxides, carbonyls, Cp compounds and three monofluorides), ωB97M-V is off by a mean of 0.22 eV (2.9%), which passes the limit of 5% that was set beforehand, as do its trends. It had no case like this one, so this counts as unchecked.", "On 36 measured adiabatic electron affinities of transition metals' compounds (mostly oxides and carbonyls, with only two halides), ωB97M-V is off by a mean of 0.20 eV (9.8%), which passes the limit of 12% that was set beforehand, as do its trends. It had no case like this one, so this counts as unchecked.", "On 14 measured vertical detachment energies (two thirds of them of metal halides' closed-shell anions), ωB97M-V is off by a mean of 0.13 eV (2.7%), but that is too few to judge. It gave no value for 1 more. Its mean signed error is -2.0%, and its largest is 0.22 eV. Its differences between related molecules are 17% off, and 5 of the 5 that are clearly not zero have the right sign. The other methods' mean errors are PBE0-D3(BJ) 11.1% on 14, r²SCAN-D4 15.0% on 14, B2GP-PLYP-D3(BJ) 5.4% on 14, CCSD(T) 1.2% on 14.", "On 16 measured thresholds of dissociative ionisation (of halomethanes, three hydrides and three carbonyls), ωB97M-V is off by a mean of 0.25 eV (2.1%), which passes the limit of 3% that was set beforehand, as do its trends. It had no case like this one, so this counts as unchecked.", "Vertical affinities and the other thresholds have no check of their own."], "check_of_the_search": "120 of these molecules, of up to 25 atoms, were drawn at random and calculated again from other starts, with twice the search. Of 63 main-group ones, 59 kept their ionisation energies and adiabatic affinity within 0.05 eV (about 0.5% of an ionisation energy), and in 1 a value changed by over 0.2 eV or only one search found the ion. Of 57 with a transition metal, 54 kept their ionisation energies and adiabatic affinity within 0.05 eV (about 0.5% of an ionisation energy), and in none a value changed by over 0.2 eV or only one search found the ion.", "check_in_a_second_code": "Psi4 1.11 repeated ωB97M-V's single points for 56 small molecules drawn at random, from its own first guess and with no search for the electronic state. Of 99 adiabatic ionisation energies and affinities, 88 agree within 0.02 eV (about 0.2% of an ionisation energy, or 1% of an affinity), and 9 differ by over 0.1 eV. In 8 of those Psi4's total energies are the higher, as they would be if it stopped in a higher state. The median difference is 0.3 meV. ", "ionisation": {"vertical_ionisation_energy": {"eV": {"ωB97M-V": 11.99, "PBE0-D3(BJ)": 11.47, "r²SCAN-D4": 11.15, "B2GP-PLYP-D3(BJ)": 11.83, "CCSD(T)": 12.06}, "agreement": "They agree on its sign, and span 0.91 eV (8% of ωB97M-V's).", "of_which_eV": {"spin–orbit": -0.02}}, "adiabatic_ionisation_energy": {"eV": {"ωB97M-V": 11.42, "PBE0-D3(BJ)": 11.23, "r²SCAN-D4": 11.2, "B2GP-PLYP-D3(BJ)": 11.41, "CCSD(T)": 11.51}, "agreement": "They agree on its sign, and span 0.31 eV (3% of ωB97M-V's).", "of_which_eV": {"zero-point": 0.0, "spin–orbit": 0.01}}, "the_ion's_relaxation_from_the_neutral's_structure_in_ωB97M-V_eV": -0.6, "the_orbital_that_is_emptied_in_ωB97M-V": {"percent_on": {"Cl 3p": 100}, "rms_radius_Å": 2.4, "without_that_electron_it_is_a": "doublet"}}, "attachment": {"vertical_electron_affinity": {"eV": {"ωB97M-V": 0.56, "PBE0-D3(BJ)": 0.54, "r²SCAN-D4": 0.45, "B2GP-PLYP-D3(BJ)": 0.38, "CCSD(T)": 0.39}, "agreement": "They agree on its sign, and span 0.18 eV (32% of ωB97M-V's).", "of_which_eV": {"spin–orbit": 0.04}}, "adiabatic_electron_affinity": {"eV": {"ωB97M-V": 1.18, "PBE0-D3(BJ)": 1.12, "r²SCAN-D4": 1.12, "B2GP-PLYP-D3(BJ)": 1.07, "CCSD(T)": 1.14}, "agreement": "They agree on its sign, and span 0.11 eV (9% of ωB97M-V's).", "of_which_eV": {"zero-point": 0.02, "spin–orbit": -0.02}}, "anion's_vertical_detachment_energy": {"eV": {"ωB97M-V": 2.34, "PBE0-D3(BJ)": 2.31, "r²SCAN-D4": 2.33, "B2GP-PLYP-D3(BJ)": 2.24, "CCSD(T)": 2.25}, "agreement": "They agree on its sign, and span 0.10 eV (4% of ωB97M-V's).", "of_which_eV": {"spin–orbit": 0.02}}, "the_ion's_relaxation_from_the_neutral's_structure_in_ωB97M-V_eV": -0.65, "the_extra_electron's_orbital_in_the_relaxed_anion_in_ωB97M-V": {"percent_on": {"Hf 5d": 60, "Hf 6s": 20, "Cl 3p": 10, "beyond the free atoms' filled and partly filled shells": 9}, "rms_radius_Å": 1.7, "without_that_electron_it_is_a": "singlet"}}, "breaking": {"a_threshold_is": "The least energy that an electron has to bring, for two parts at rest in their lowest forms. An ion can appear later than that, since no barrier or rate of breaking is calculated, and attachment happens only at the molecule's resonances, which aren't calculated either. A negative threshold means that the step gives out energy. To break a bond into neutrals or an ion pair, an electron usually has to excite the molecule first, which can take several eV more than the energy given. Only the breaks that are listed were calculated, and another, such as one within a ligand or the loss of H2 or HX, may need less.", "breaks": [{"parts": [{"species": "HfCl3", "name": "hafnium trichloride", "spins": {"HfCl3": "doublet", "HfCl3⁺": "singlet", "HfCl3⁻": "singlet"}, "in_ωB97M-V_eV": {"adiabatic ionisation energy": 7.78, "adiabatic electron affinity": 1.34}}, {"species": "Cl", "name": "chlorine atom", "spins": {"Cl": "doublet", "Cl⁺": "triplet", "Cl⁻": "singlet"}, "in_ωB97M-V_eV": {"adiabatic ionisation energy": 12.99, "adiabatic electron affinity": 3.59}}], "thresholds": [{"bond dissociation energy at 0 K": "HfCl4 → HfCl3 + Cl", "eV": {"ωB97M-V": 5.23, "PBE0-D3(BJ)": 5.18, "r²SCAN-D4": 5.24, "B2GP-PLYP-D3(BJ)": 5.25, "CCSD(T)": 5.2}, "agreement": "They agree on its sign, and span 0.07 eV (1% of ωB97M-V's).", "of_which_eV": {"zero-point": -0.05, "spin–orbit": -0.02}}, {"dissociative ionisation": "e⁻ + HfCl4 → HfCl3⁺ + Cl + 2 e⁻", "eV": {"ωB97M-V": 13.0, "PBE0-D3(BJ)": 12.93, "r²SCAN-D4": 13.02, "B2GP-PLYP-D3(BJ)": 13.01, "CCSD(T)": 13.0}, "agreement": "They agree on its sign, and span 0.09 eV (1% of ωB97M-V's).", "of_which_eV": {"zero-point": -0.03, "spin–orbit": -0.04}, "dissociation_energy_of_HfCl4⁺_into_these_in_ωB97M-V_eV": 1.59}, {"dissociative ionisation": "e⁻ + HfCl4 → HfCl3 + Cl⁺ + 2 e⁻", "eV": {"ωB97M-V": 18.21, "PBE0-D3(BJ)": 18.15, "r²SCAN-D4": 18.27, "B2GP-PLYP-D3(BJ)": 18.14, "CCSD(T)": 18.1}, "agreement": "They agree on its sign, and span 0.17 eV (1% of ωB97M-V's).", "of_which_eV": {"zero-point": -0.05, "spin–orbit": 0.0}, "dissociation_energy_of_HfCl4⁺_into_these_in_ωB97M-V_eV": 6.8}, {"dissociative attachment": "e⁻ + HfCl4 → HfCl3⁻ + Cl", "eV": {"ωB97M-V": 3.89, "PBE0-D3(BJ)": 3.98, "r²SCAN-D4": 4.14, "B2GP-PLYP-D3(BJ)": 3.92, "CCSD(T)": 3.75}, "agreement": "They agree on its sign, and span 0.39 eV (10% of ωB97M-V's).", "of_which_eV": {"zero-point": -0.06, "spin–orbit": -0.04}, "dissociation_energy_of_HfCl4⁻_into_these_in_ωB97M-V_eV": 5.06}, {"dissociative attachment": "e⁻ + HfCl4 → HfCl3 + Cl⁻", "eV": {"ωB97M-V": 1.64, "PBE0-D3(BJ)": 1.66, "r²SCAN-D4": 1.67, "B2GP-PLYP-D3(BJ)": 1.74, "CCSD(T)": 1.67}, "agreement": "They agree on its sign, and span 0.10 eV (6% of ωB97M-V's).", "of_which_eV": {"zero-point": -0.05, "spin–orbit": 0.02}, "dissociation_energy_of_HfCl4⁻_into_these_in_ωB97M-V_eV": 2.81}, {"ion pair": "e⁻ + HfCl4 → HfCl3⁺ + Cl⁻ + e⁻", "eV": {"ωB97M-V": 9.42, "PBE0-D3(BJ)": 9.41, "r²SCAN-D4": 9.45, "B2GP-PLYP-D3(BJ)": 9.5, "CCSD(T)": 9.47}, "agreement": "They agree on its sign, and span 0.09 eV (1% of ωB97M-V's).", "of_which_eV": {"zero-point": -0.03, "spin–orbit": 0.0}}]}], "notes": ["In ωB97M-V the lowest dissociative ionisation here is e⁻ + HfCl4 → HfCl3⁺ + Cl + 2 e⁻, at 13.00 eV. It's the lowest in the other methods too.", "In ωB97M-V the lowest dissociative attachment here is e⁻ + HfCl4 → HfCl3 + Cl⁻, at 1.64 eV. It's the lowest in the other methods too."]}, "structures": [{"species": "HfCl4", "spin": "singlet", "in_ωB97X-D3(BJ)": {"parts": [{"part": "Hf", "count": 1, "Hirshfeld_charge_e": 0.66}, {"part": "Cl", "count": 4, "distances_Å": {"Hf–Cl": 2.315}, "Hirshfeld_charge_e": -0.16}], "angles_degrees": {"Cl–Hf–Cl": [109, 110]}, "zero_point_energy_eV": 0.131, "harmonic_wavenumbers_cm⁻¹": "99 101 103 104 104 394 405 405 406", "atoms_Å": "Hf 0.000 0.000 0.000; Cl 0.552 -2.245 0.126; Cl 0.095 0.699 -2.205; Cl 1.496 1.234 1.264; Cl -2.143 0.314 0.818"}}, {"species": "HfCl4⁺", "spin": "doublet", "⟨S²⟩_in_ωB97M-V": 0.76, "starts_relaxed": {"by the learned potential": 20, "by DFT": 8}, "in_ωB97X-D3(BJ)": {"parts": [{"part": "Hf", "count": 1, "Hirshfeld_charge_e": 0.85, "Hirshfeld_spin": -0.01}, {"part": "Cl", "count": 2, "distances_Å": {"Hf–Cl": 2.267}, "Hirshfeld_charge_e": -0.05, "Hirshfeld_spin": 0.0}, {"part": "Cl", "count": 2, "distances_Å": {"Hf–Cl": 2.397}, "Hirshfeld_charge_e": 0.13, "Hirshfeld_spin": 0.5}], "angles_degrees": {"Cl–Hf–Cl": [68, 116]}, "zero_point_energy_eV": 0.127, "harmonic_wavenumbers_cm⁻¹": "54 78 80 99 185 282 378 441 452", "atoms_Å": "Hf 0.000 0.000 0.000; Cl 0.332 -2.209 0.386; Cl -0.681 0.593 -2.220; Cl 1.476 1.408 0.988; Cl -2.282 0.733 -0.067"}}, {"species": "HfCl4⁻", "spin": "doublet", "⟨S²⟩_in_ωB97M-V": 0.75, "starts_relaxed": {"by the learned potential": 20, "by DFT": 9}, "in_ωB97X-D3(BJ)": {"parts": [{"part": "Hf", "count": 1, "Hirshfeld_charge_e": 0.34, "Hirshfeld_spin": 0.85}, {"part": "Cl", "count": 4, "distances_Å": {"Hf–Cl": 2.415}, "Hirshfeld_charge_e": -0.34, "Hirshfeld_spin": 0.04}], "angles_degrees": {"Cl–Hf–Cl": [96, 97, 141, 142]}, "zero_point_energy_eV": 0.107, "harmonic_wavenumbers_cm⁻¹": "61 74 99 101 119 306 322 322 328", "atoms_Å": "Hf 0.000 0.000 0.000; Cl 1.322 -2.007 -0.242; Cl -0.263 0.415 -2.365; Cl 1.157 0.833 1.950; Cl -2.204 0.741 0.652"}}], "run_times": ["ωB97X-D3(BJ) relaxations of a neutral species, with its vibrations, and its single points in four functionals and with spin–orbit coupling, and its ions at that structure, its Hartree–Fock orbitals and its dipole in small fields, in PySCF (5 atoms): 891 s on 8 vCPUs (AMD EPYC).", "CCSD(T) in a quadruple-zeta basis, in PySCF, 12 runs (4 to 5 atoms): 78 to 2,825 s each on 16 vCPUs (AMD EPYC, Intel Xeon).", "search over the ions' shapes, conformers and spins, with the learned potential OrbMol-v2, 2 runs (4 to 5 atoms): 16 to 21 s each on 4 vCPUs (AMD EPYC).", "ωB97X-D3(BJ) relaxations of a cation, with its vibrations, and its single points in four functionals and with spin–orbit coupling, in PySCF (5 atoms): 657 s on 8 vCPUs (AMD EPYC).", "ωB97X-D3(BJ) relaxations of an anion, with its vibrations, and its single points in four functionals and with spin–orbit coupling, in PySCF (5 atoms): 615 s on 8 vCPUs (Intel Xeon).", "ωB97X-D3(BJ) relaxations of a neutral species, with its vibrations, and its single points in four functionals and with spin–orbit coupling, and its ions at that structure, its Hartree–Fock orbitals and its dipole in small fields, in PySCF, 2 runs (1 to 4 atoms): 20 to 545 s each on 4 vCPUs (AMD EPYC).", "ωB97X-D3(BJ) relaxations of a cation, with its vibrations, and its single points in four functionals and with spin–orbit coupling, in PySCF, 2 runs (1 to 4 atoms): 14 to 374 s each on 4 vCPUs (AMD EPYC).", "ωB97X-D3(BJ) relaxations of an anion, with its vibrations, and its single points in four functionals and with spin–orbit coupling, in PySCF, 2 runs (1 to 4 atoms): 13 to 726 s each on 4 vCPUs (AMD EPYC).", "CCSD(T) in a quadruple-zeta basis, in PySCF, 3 runs (1 atoms): 6 to 10 s each on 4 vCPUs (AMD EPYC)."]}